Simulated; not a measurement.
{"film": "amorphous In–Ga–Zn oxide (In:Ga:Zn = 3:2:1)", "defect": "one H in an oxygen vacancy", "method": "Plane-wave PAW DFT in VASP 6.6.1, with the potentials In_d, Ga_d_GW, Zn, O and H, at 450 eV, in a periodic amorphous cell of about 72 metal atoms, made self-consistent at the one k-point (¼, ¼, ¼). Each run begins with a rough one in PBEsol, which in a charged cell gives a BRMIX warning, as it starts from neutral atoms. Every run is a single point at a structure that r²SCAN relaxed in our DFT code, in a cell that a learned potential had quenched. A defect's structure is a minimum from a search about one site. It needn't be the lowest there, nor its charge the stable one. The cell has one defect for about 100 O, and a uniform background cancels any charge. Its O are matched to the perfect film's by the least movement, which also names any vacant site, and a distance from the defect is from the nearest of that site and its H. r²SCAN and LAK are meta-GGAs, and HSE06 is a screened hybrid. A shift is a core electron's binding energy, as XPS sees it, less its element's mean in the perfect cell. An initial-state shift has no hole, and is that of the depth of r²SCAN's 1s level, for the metals too. A shift with the hole comes from the cost in total energy of taking an electron from one atom's O 1s, In 3d, Ga 2p or Zn 2p shell and out of the cell, while the valence electrons relax, without spin, and the atoms and the other core electrons are held. That cost less the 1s level's depth is set against its mean over eight O, or two atoms of that metal, drawn at random from the perfect cell, and the difference is added to the initial-state shift. A defect's cell is aligned with the perfect one on the levels of the half of the atoms that lie furthest from the defect. The atoms described are any hydroxyl's O, the nearest metal to any H on metal and, where electrons are trapped, the nearby metal or pair of metals whose spheres gain most s electrons in r²SCAN. Beside an H, those must also match the metals that hold the electrons in our DFT code. If that leaves no O or no metal, the most changed one is added, which is that within 4 Å whose 1s level the defect moves most, up or down. In, Ga and Zn count as bonded to O within 2.65, 2.35 and 2.5 Å, and to H within 2.45, 2.2 and 2.25, and H to O within 1.3.", "film's_making": "The film is modelled by 8 cubic, periodic and stoichiometric cells of 174 atoms, with no surface and no hydrogen of their own. A learned potential cooled each from a melt, at 10 K/ps from 1,900 to 700 K, at no pressure. r²SCAN relaxed the cells to zero pressure, though a cube keeps a shear stress of about 1 GPa, and aged them: it put a vacancy (neutral, and +2) or a proton at each O, or a hydride beside each metal atom, relaxed, undid that and relaxed again, and kept any form that was over 0.04 eV lower with no O–O or metal–metal bond. A wider search can still find lower ones. A sputtered or ALD film isn't made so, and its structure may differ.", "known_errors": "An initial-state shift can have the wrong sign beside a defect: in our first 450 or so defects, r²SCAN's hole added 0.4 to 1.0 eV at a hydroxyl, and took 0.3 to 1.0 eV from a metal with trapped electrons, 0.2 ± 0.1 from a hydride's metal and 0.1 ± 0.2 from an O beside a vacancy. Beside a charged defect that was alone, with no free carriers, the shifts would be roughly 0.2 eV higher for each positive charge and lower for each negative one, which can be 100% of them, and that isn't added. The few drawn atoms leave the zero of the shifts with a hole unsure by about 0.04 eV, or 8% of a shift of 0.5 eV. In five defects' cells, a cutoff of 600 eV or four k-points moved r²SCAN's shifts by at most 0.01 eV, or 2% of their mean size. Between gases, such shifts were within about 5% of those of PySCF with all electrons, though each metal had only two or three gases. No larger cell was tried, and no second code has repeated a film.", "lab_check": "Against hydroxyls' measured O 1s shifts in eight crystalline hydroxides and oxyhydroxides, r²SCAN's were 14% (0.16 eV) off on average, mostly too small, which passes our bar of 25%. LAK's and HSE06's were 12% off. In amorphous InGaZnO₄, ZnGa₂O₄ and ZnAl₂O₄, seven separations of O 1s from a metal's line, less the same in that metal's own oxide, were 92% (0.23 eV) off in r²SCAN, which misses that bar, though the sources themselves scatter by 0.1 to 0.3 eV. The shifts of metal–metal bonds in GaSe and InSe had the right sign and were 33% too small, but are too few for a test. No shift at a vacancy or a hydride was checked.", "series": "XPS shifts: single H atoms in oxygen vacancies in amorphous In–Ga–Zn oxide (In:Ga:Zn = 3:2:1)", "cell": {"name": "cell 5, site 73", "atoms_with_no_defect": "In36 Ga24 Zn12 O102", "side_Å": 12.98, "film's_density_g/cm³": 6.15}, "charge": "−1", "hydrogen_is": "H on metal", "metals_about_the_vacant_site_in_the_perfect_film": "In2Ga", "atoms_within_4_Å_of_the_defect_or_described_below,_by_their_numbers_in_this_cell,_xyz_in_Å": "the vacant site: 0.00 -0.26 -0.19; H 173: 0.00 0.00 0.00; In 27: 0.34 1.06 -1.53; In 1: -0.71 -0.12 1.81; Ga 42: -0.19 -2.63 -0.61; O 96: -2.49 -0.40 0.66; O 117: 1.94 1.86 -0.17; O 92: 1.57 -2.47 0.07; O 141: 0.02 -2.09 -2.43; O 163: 1.46 -0.58 2.54; O 168: -1.63 2.03 -1.50; O 76: 2.07 0.18 -2.35; O 124: 0.13 1.94 2.39; O 145: -0.54 -2.26 2.24; Ga 53: 1.30 -2.35 1.94; O 88: -0.83 0.48 -3.29; In 2: 2.17 1.54 2.02; Ga 40: -1.53 -1.23 -3.04; Zn 62: -2.68 -2.33 -0.14; In 4: -3.14 1.51 -0.29; In 12: 3.55 0.56 -0.91; O 159: -2.91 -1.81 -2.03; O 110: -2.09 0.62 3.30; O 136: 0.68 3.01 -2.48", "about_this_form": ["A wider search in r²SCAN has since found a lower form at this site and charge.", "In r²SCAN this form's highest filled level lies over the conduction edge or within 0.3 eV of it, so in a larger cell the band may take its electrons.", "Its H is bonded as at charge +1, and metals nearby trap the two further electrons. Except in Ga-rich films with no In, such forms nearly always lie over their site's form at +1 in HSE06, even with the Fermi level at the conduction edge."], "atoms": [{"line": "O 1s of atom 76", "is": "the most changed O within 4 Å", "neighbours_(and_how_many_O_each_metal_has)": "In at 2.10 Å (5 O), In at 2.11 Å (6 O), In at 2.11 Å (5 O)", "from_the_defect_Å": 3.02, "in_the_perfect_film": "Ga at 1.87 Å (4 O), In at 2.18 Å (6 O), In at 2.28 Å (6 O), In at 2.31 Å (6 O)", "moved_from_there_Å": 0.39, "initial-state_shift_in_r²SCAN_eV": -0.88, "of_which_the_change_from_the_perfect_film_eV": -1.02, "shift_with_the_hole_eV": {"r²SCAN": -1.04, "LAK": -1.06, "HSE06": -1.07}}, {"line": "In 3d of atom 27", "is": "the nearest metal to an H on metal", "neighbours": "O at 2.11, 2.19, 2.19, 2.19 and 2.25 Å; H at 1.89 Å; nearest metal Ga at 3.07 Å", "from_the_defect_Å": 1.89, "in_the_perfect_film": "O at 2.08, 2.12, 2.13, 2.18, 2.20 and 2.31 Å; nearest metal Ga at 2.87 Å", "moved_from_there_Å": 0.27, "initial-state_shift_in_r²SCAN_eV": -0.13, "of_which_the_change_from_the_perfect_film_eV": 0.15, "shift_with_the_hole_eV": {"r²SCAN": -0.29, "LAK": -0.31, "HSE06": -0.32}}, {"line": "Ga 2p of atom 42", "is": "a metal with a share of the trapped electrons", "neighbours": "O at 1.90 and 1.90 Å; nearest metal Zn at 2.55 Å", "from_the_defect_Å": 2.42, "in_the_perfect_film": "O at 1.81, 1.83, 1.84 and 1.87 Å; nearest metal In at 2.87 Å", "moved_from_there_Å": 1.79, "s_electrons_gained_in_r²SCAN": 0.28, "initial-state_shift_in_r²SCAN_eV": 0.04, "of_which_the_change_from_the_perfect_film_eV": 0.08, "shift_with_the_hole_eV": {"r²SCAN": -0.4, "LAK": -0.4, "HSE06": -0.44}}], "other_atoms_within_4_Å": {"columns": "the atom (and its neighbours), its distance from the defect in Å, its initial-state shift in r²SCAN, and the change in that from the perfect film, in eV", "rows": ["In 1 (5 O and 1 H, was 6 O) 1.95 0.43 0.34", "O 96 (In3Zn) 2.61 -0.30 -0.04", "O 117 (In3Ga) 2.69 -0.32 -0.08", "O 92 (InGa2) 2.72 0.24 -0.29", "O 141 (Ga3) 2.89 0.04 -0.28", "O 163 (In3Ga) 2.98 0.04 0.02", "O 168 (In2Ga) 3.00 -0.48 -0.33", "O 124 (In4) 3.08 0.06 0.08", "O 145 (In2Ga) 3.20 -0.05 -0.02", "Ga 53 (4 O) 3.25 -0.03 -0.04", "O 88 (In2Ga2, was In2Ga) 3.30 -0.12 0.03", "In 2 (6 O) 3.34 -0.44 -0.04", "Ga 40 (4 O) 3.39 -0.14 -0.05", "Zn 62 (4 O) 3.39 0.22 0.07", "In 4 (6 O) 3.49 -0.34 -0.21", "In 12 (5 O, was 6 O) 3.71 -0.17 -0.22", "O 159 (GaZn2) 3.78 -0.29 -0.09", "O 110 (In2GaZn) 3.95 0.28 -0.04", "O 136 (In2Ga2) 3.96 -0.16 -0.46"]}, "initial-state_shifts_in_r²SCAN_of_the_cell's_101_O": {"mean_change_from_the_perfect_film_of_the_13_within_4_Å_eV": -0.19, "greatest_eV": {"here": 0.62, "at_the_same_sites_in_the_perfect_film": 0.63}, "number_over_+0.8_eV": {"here": 0, "at_the_same_sites_in_the_perfect_film": 0}}, "rough_addition_to_the_shifts_beside_the_defect_if_it_were_alone,_with_no_background_or_free_carriers,_as_a_point_charge_in_the_film's_calculated_static_permittivity_eV": -0.19, "mean_seconds_for_one_hole_on_16_vCPUs,_with_the_last_two_starting_from_r²SCAN's_orbitals": {"the start in PBEsol": 253, "r²SCAN": 479, "LAK": 490, "HSE06": 2818}, "run_times": ["r²SCAN ground state, with core levels and field gradients, in VASP, 2 runs (174 atoms): 506 to 596 s each on 16 vCPUs (Intel Xeon).", "single points with a core hole in r²SCAN, then LAK, then HSE06, in VASP, 3 runs (174 atoms): 3,970 to 4,151 s each on 16 vCPUs (AMD EPYC, Intel Xeon).", "LAK ground state, with core levels and field gradients, in VASP (174 atoms): 644 s on 16 vCPUs (Intel Xeon).", "HSE06 ground state, with core levels and field gradients, in VASP (174 atoms): 3,105 s on 16 vCPUs (Intel Xeon)."]}